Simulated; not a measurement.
{"formula": "Na3CuSnSe4", "space_group": "P2_1/c", "property": "band gap under pressure", "method": {"name": "r²SCAN+rVV10, from cells of slightly less and more volume with the shape and atoms relaxed, at 0 K", "program": "dft", "known_error": "In our tests of r²SCAN on nine mostly stiff crystals without moments, the gap's dE/d ln V was on average 1.0 eV from the measured one and its dE/dP 7 meV per GPa, though a soft crystal's error per GPa can be many times that."}, "notes": ["The slopes leave out spin–orbit coupling, which can change them.", "The remaining notes are on the crystal's structure and ground state.", "r²SCAN+rVV10 puts Cu's and Ag's filled d levels too high, so such a compound's gap is typically 0.6 to 1.1 eV too narrow, and can close."], "values": {"gap_slope_with_pressure_meV_per_GPa": 39.0, "gap_slope_with_log_volume_eV": -1.1, "least_direct_gap_slope_with_log_volume_eV": -1.1, "hydrostatic_bulk_modulus_GPa": 28.1}, "structure": {"cell": {"a": 6.845, "b": 10.13, "c": 14.478, "beta": 117.68}, "sites": [["Na", "4e", 0.1005, 0.1192, 0.125], ["Na", "4e", 0.2446, 0.606, 0.0158], ["Na", "4e", 0.3172, 0.1363, 0.8767], ["Cu", "4e", 0.1159, 0.6073, 0.2103], ["Sn", "4e", 0.3914, 0.6376, 0.8044], ["Se", "4e", 0.1159, 0.6795, 0.6146], ["Se", "4e", 0.2127, 0.1011, 0.6585], ["Se", "4e", 0.2742, 0.0744, 0.358], ["Se", "4e", 0.3577, 0.6596, 0.3995]], "relaxed_in": "r²SCAN+rVV10", "starting_structure": "a measured one from the Crystallography Open Database"}, "ground_state": {"method": "r²SCAN+rVV10", "program": "dft", "energy_above_hull_meV_per_atom": 21, "band_gap_eV": 1.08, "band_gap_with_spin_orbit_eV": 1.06, "magnetic_order": "none"}, "notes_on_the_results": {"notes": ["With 2% less and more volume (steps of 0.02 in ln V), and the shape and atoms relaxed, the pressure changes by +0.58 and −0.54 GPa, which is a bulk modulus of 28.1 GPa. Each 1% of volume changes a by 0.52%, b by 0.23% and c by 0.39%, and the angles too.", "The r²SCAN+rVV10 gap changes by +22 meV when squeezed and by −22 meV when stretched, so dE/d ln V is −1.10 eV and dE/dP is 39.0 meV per GPa.", "The gap stays direct, so the least direct gap has nearly the same slope."]}, "run_times": {"this_property": ["r²SCAN+rVV10 relaxation in a fixed cell, 9 runs (36 atoms, 54 k-points): from 37 s (1 step) to 2.0 min (5 steps) on 16 vCPUs (Intel Xeon), summing to 11 min.", "r²SCAN+rVV10 single point with band energies, 3 runs (36 atoms, 12 k-points, bands at 21 k-points): 26 to 29 s each on 16 vCPUs (Intel Xeon), summing to 83 s.", "Together these used 3.2 vCPU-hours."]}}